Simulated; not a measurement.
{"formula": "La6Co2Zn", "space_group": "Immm", "property": "Bader charges", "method": {"name": "r²SCAN, with Bader's analysis of the density", "program": "our DFT code", "known_error": "In our tests on over 100 crystals, our DFT code's and VASP's mean charges of an element differed by 0.01 e in the median, and by about 0.3 e at most, in perchlorates, where our DFT code's match a calculation with all the electrons."}, "notes": ["Sites are numbered by element in the order of the structure's list, and are given only where an element's atoms differ by 0.05 e or more.", "A Bader charge is not an oxidation state: in a salt it's usually smaller, and in an alloy it also counts how the atoms share the space.", "Our own script averages the atoms' charges, and gives any maximum of the density on a bond between two like atoms of a non-metal or metalloid to those atoms.", "Electrons between the atoms, as in an electride, count as an atom's unless the density has a maximum there.", "The remaining notes are on the crystal's structure and ground state.", "r²SCAN puts the magnetic metals Cr, Fe and Co too low in energy beside many of their compounds, so one that has been made can seem unstable, most of all where that element is among its competing phases.", "r²SCAN can give a metal moments that are too large, or that the real one lacks, and can choose the wrong order."], "caution": "The crystal's structure or ground state is in some doubt; see the notes after the results.", "structure": {"cell": {"a": 9.633, "b": 10.308, "c": 10.22}, "sites": [["La", "8l", 0, 0.3049, 0.2334], ["La", "8m", 0.1803, 0, 0.1696], ["La", "8n", 0.2835, 0.3268, 0], ["Co", "4g", 0, 0.2316, 0], ["Co", "4i", 0, 0, 0.3815], ["Zn", "2b", 0, 0.5, 0.5], ["Zn", "2d", 0.5, 0, 0.5]], "relaxed_in": "r²SCAN", "starting_structure": "a guess, made by putting other elements into a known structure and scaling its cell"}, "values": {"mean_charges_e": {"La": 0.69, "Co": -1.4, "Zn": -1.33}, "charges_of_unlike_sites_e": {"La1": 0.49, "La2": 0.77, "La3": 0.8, "Zn1": -1.5, "Zn2": -1.15}, "mean_basin_volumes_Å3": {"La": 29.5, "Co": 22.6, "Zn": 31.5}}, "ground_state": {"method": "r²SCAN", "program": "our DFT code", "energy_above_hull_meV_per_atom": 38, "magnetic_order": "ferromagnetic", "kind_of_order_is_decided_in_this_method": false}, "notes_on_the_results": {"notes": ["The remaining notes are on the crystal's structure and ground state.", "The crystal's relaxation moved far from the starting structure.", "The magnetic order is undecided, since the lowest states are too close to rank with confidence."]}, "run_times": {"this_property": ["Our DFT code, r²SCAN single point with Bader charges (18 atoms, 192 k-points, spin-polarised): 2.8 min on 16 vCPUs (Intel Xeon)."]}}